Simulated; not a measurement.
{"formula": "Fe3Co", "space_group": "P4/nmm", "property": "optical response and colour of a metal", "method": {"name": "r²SCAN", "program": "dft", "known_error": "In our tests on 21 metals, its reflectance near 633 nm missed the measured one by 4 percentage points in the median, but by 19 to 28 in copper, TiN and AuAl₂, and in an earlier test by 38 in VN."}, "notes": ["The spectrum is that of independent particles, without local fields or spin–orbit coupling. The free electrons' damping isn't calculated, but taken as 0.1 eV. The transitions between bands are smeared by 0.1 eV, and their lifetimes, which would smooth peaks and dips, are left out.", "A reflectance is a flat surface's at normal incidence, and the colour is that of its mirror reflection in daylight. They and ε are means over polarisations. The film is free-standing and has that mean ε, and the sunlight is AM1.5G. The sphere is far smaller than the wavelength, and a value for a range is a mean over photon energy. The dip is the lowest clear local minimum from 390 to 750 nm, and its place is only rough.", "These are the figures of the magnetic order that is given, and can change much with that order. The plasma energy and colour can be far off if the moments are false.", "The lowest plasmon is taken as the first energy at which ε₁ rises through zero with an ε₂ under 2, or under 5 if that zero is sharp. The strongest peak of energy loss can lie far higher.", "The remaining notes are on the crystal's structure and ground state.", "r²SCAN can give a metal moments that are too large, or that the real one lacks, and can choose the wrong order."], "structure": {"origin_choice": 2, "cell": {"a": 2.831, "c": 11.488}, "sites": [["Fe", "2c", 0.25, 0.25, 0.0622], ["Fe", "2c", 0.25, 0.25, 0.5653], ["Fe", "2c", 0.25, 0.25, 0.81], ["Co", "2c", 0.25, 0.25, 0.3133]], "relaxed_in": "r²SCAN", "starting_structure": "a calculated one from the Alexandria database"}, "values": {"unscreened_plasma_energy_of_free_electrons_eV": 6.37, "least_unscreened_plasma_energy_over_polarisations_eV": 6.15, "polarisation_of_plasmon_and_onset": "none, as they are those of the mean ε", "lowest_plasmon_eV": 7.03, "interband_onset_eV": null, "reflectance_percent": {"450 nm": 51, "550 nm": 52, "633 nm": 54, "650 nm": 55}, "permittivity_at_633_nm": {"ε1": -2.1, "ε2": 18}, "dip_in_reflectance": {"wavelength_nm": 490, "reflectance_percent": 51}, "interband_ε2": {"0.5 eV": 25, "0.75 eV": 19, "1 eV": 21, "1.25 eV": 23, "1.5 eV": 21, "2 eV": 17, "3 eV": 17, "5 eV": 5.6}, "plasmonic_quality_−ε1/ε2_at_633_nm": 0.12, "colour_CIELAB": {"L*": 77, "a*": 2, "b*": 1, "C*": 2}, "sunlight_absorbed_by_an_opaque_piece_percent": 38, "daylight_through_a_10_nm_film_percent": 25, "width_of_hyperbolic_range_eV": 0.0, "absorption_of_a_small_sphere_in_water_um2_per_um3": {"400 to 700 nm": 14, "700 to 1350 nm": 5.8}, "mean_interband_ε2_from_800_to_2500_nm": 21}, "ground_state": {"method": "r²SCAN", "program": "dft", "energy_above_hull_meV_per_atom": 0, "magnetic_order": "ferromagnetic"}, "notes_on_the_results": {"notes": ["The free electrons' plasma energy is 6.37 eV (6.5 across c and 6.2 along c). The mean ε₁ first rises through zero at 2.28 eV, but with an ε₂ of 17 that is too damped to count as a plasmon. The lowest zero that is sharp, or has little loss, is the plasmon at 7.03 eV. By axis, the lowest plasmons are: 7.04 eV (a zero at 2.34 eV is too damped) across c and 7.00 eV (a zero at 2.08 eV is too damped) along c.", "Up to 8 eV, the mean ε₂ of the transitions between bands has a local peak of 6.2 at 7.6 eV. It is already over 1 at 0.3 eV, the lowest energy that is looked at, so no onset is given. A clear window, in which it stays under 1 just above the plasmon, is looked for only where the plasmon lies under 5 eV.", "The absorption of a small sphere of it in water has no strong, clear peak between 0.5 and 5 eV, but rises to 85 μm² per μm³ by 5 eV. The sphere's plasmon needs ε₁ near −3.5 and a small ε₂.", "From 2.09 eV to 2.34 eV, ε₁ is negative for one polarisation and positive for another, and that is the widest of several such stretches. But to count as hyperbolic it has to be larger in size than ε₂ in both, and no such range is 0.05 eV wide. Within that stretch it comes nearest at 2.24 eV, where ε is −0.76 + 17i across c and 0.81 + 18i along c."]}, "run_times": {"this_property": ["r²SCAN single point with independent-particle optics (8 atoms, 864 k-points, 71 empty bands, spin-polarised): 50 min on 4 vCPUs (AMD EPYC)."]}}